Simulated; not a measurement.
{"formula": "Zr2Ni9Zn", "space_group": "P4/mmm", "property": "orbital make-up of the electronic states", "method": {"name": "r²SCAN, with Löwdin's projections of the states", "program": "our DFT code", "known_error": "In our tests on 61 crystals, our DFT code and VASP agreed within 0.05 eV on a centre and 1 point on a share nine times in ten, but another choice of orbitals often changes a share by 10 to 60% of itself, and typically moves a centre by 0.1 eV, or by 0.3 for an early metal's d and 0.7 for a metal's p."}, "notes": ["Our DFT code projects the states on free atoms' orbitals, made orthogonal by Löwdin's method, and our own script averages over energy, so counts and shares are approximate.", "A shell's centre is the mean energy of the middle 80% of its filled states, over all its element's atoms, and its marks are the means around their 10% and 90% points. Its count includes its share of the bonds, so a formally empty shell has one too.", "In our tests against measurement (in arXiv:1505.05245 and arXiv:2007.11150), r²SCAN put the d states of Zn and Cd 1.6 to 3.2 eV too high.", "Energies are from the Fermi level, and states are counted down to −12 eV, or −17 for Zr 4d and Zn 3d. A shell may have gaps between its marks, so its centre is a mean and needn't be a level. Weight in a distant band can pull a mark far out, and the centre too.", "Densities of states are of both spins, and are converged to about 5%, except beside narrow peaks and in dips. Those at the Fermi level are averaged over about 0.1 eV, so beside a steep edge they take in its tail.", "The rest of the states lies in shells that aren't named, such as most elements' outer s, or in no orbital, as between the atoms. Most metals' empty p shells aren't projected on, so their neighbours' counts and shares take in part of that weight.", "The remaining notes are on the crystal's structure and ground state.", "r²SCAN can give a metal moments that are too large, or that the real one lacks, and can choose the wrong order."], "caution": "The crystal's structure or ground state is in some doubt; see the notes after the results.", "structure": {"cell": {"a": 3.683, "c": 10.807}, "sites": [["Zr", "2g", 0, 0, 0.3248], ["Ni", "1c", 0.5, 0.5, 0], ["Ni", "2e", 0, 0.5, 0.5], ["Ni", "2h", 0.5, 0.5, 0.328], ["Ni", "4i", 0, 0.5, 0.1535], ["Zn", "1a", 0, 0, 0]], "relaxed_in": "r²SCAN", "starting_structure": "a calculated one from the Alexandria database"}, "values": {"filled_shells": {"Zr 4d": {"electrons_per_atom": 3.3, "centre_eV": -3.06, "lower_mark_eV": -4.7, "upper_mark_eV": -1.0}, "Ni 3d": {"electrons_per_atom": 8.9, "centre_eV": -1.92, "lower_mark_eV": -3.5, "upper_mark_eV": -0.7}, "Zn 3d": {"electrons_per_atom": 10.0, "centre_eV": -7.17, "lower_mark_eV": -7.3, "upper_mark_eV": -6.5}}, "states_at_the_fermi_level_per_eV_per_atom": 0.42, "mean_states_per_eV_per_atom_in_ranges_from_the_fermi_level": {"−1.5 to 0 eV": 1.85, "−0.3 to 0 eV": 0.66, "0 to 0.3 eV": 0.39, "0 to 1.5 eV": 0.55}, "shares_at_the_fermi_level_percent": {"Ni 3d": 72, "Zr 4d": 9, "the rest": 18}, "states_at_the_fermi_level_per_eV_per_atom_of_its_element": {"Zr 4d": 0.22, "Ni 3d": 0.4, "Zn 3d": 0.014}}, "ground_state": {"method": "r²SCAN", "program": "our DFT code", "energy_above_hull_meV_per_atom": 37, "magnetic_order": "ferromagnetic", "kind_of_order_is_decided_in_this_method": false}, "notes_on_the_results": {"notes": ["Within 1.5 eV of the Fermi level the density of states, per eV and atom and averaged over about 0.1 eV, is highest (2.91) at −1.40 eV. Within 1.5 eV of the Fermi level it is lowest (0.085) at +0.50 eV.", "The remaining notes are on the crystal's structure and ground state.", "The magnetic order is undecided, since the lowest states are too close to rank with confidence."]}, "run_times": {"this_property": ["Our DFT code, r²SCAN single point with density of states (12 atoms, 400 k-points, 1,944-point k-mesh for the density of states, spin-polarised): 93 s on 16 vCPUs (Intel Xeon)."]}}